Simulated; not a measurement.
{"formula": "Fe0.75In1.25O3", "space_group": "R-3c", "property": "random alloy", "of": {"alloy": "(Fe1-xInx)2O3", "x": 0.625}, "method": {"name": "r²SCAN+U (U = 2.5 eV on Fe) on a special quasirandom cell of 60 atoms, at 0 K and without the entropy of mixing; the gap is HSE06's without spin–orbit coupling, from that cell's highest filled level to its lowest empty one", "program": "The DFT code, and icet 4.0 for the arrangement", "known_error": "In our tests on 44 magnetic insulators of 3d metals, HSE06 missed the measured gap, mostly an edge of absorption, by 0.7 eV on average, and was usually too wide."}, "notes": ["The gap is that of one small arrangement, whose outermost levels may lie on a few atoms, so it can differ in a larger cell.", "r²SCAN+U can choose the wrong magnetic order for an end member, or give one to a crystal that really has none.", "The distances are means over each shared site's 6 nearest atoms.", "The formation energy is relative to Fe's fitted energy, tetragonal In and O₂'s fitted energy."], "values": {"band_gap_eV": 3.33, "mixing_energy_meV_per_atom": 40.8, "interaction_parameter_eV_per_shared_site": 0.436, "formation_energy_eV_per_atom": -1.797, "net_spin_moment_μB_per_atom": null, "mean_sizes_of_spin_moments_in_atomic_spheres_μB": {"Fe": 3.95, "O": 0.08}, "density_g_per_cm3": 6.58, "volume_Å3_per_atom": 11.78, "volume_above_vegards_law_percent": 0.5, "mean_nearest_neighbour_distances_Å": {"Fe–O": 2.07, "In–O": 2.18}}, "structure": {"cell": {"a": 5.349, "c": 14.268}, "sites": [[{"Fe": 0.375, "In": 0.625}, "12c", 0, 0, 0.143], ["O", "18e", 0.2997, 0, 0.25]], "relaxed_in": "r²SCAN+U", "starting_structure": "one between the relaxed Fe2O3 and In2O3, both begun in the structure of Fe2O3, which is a measured one from the Crystallography Open Database"}, "ground_state": {"method": "r²SCAN+U", "program": "dft", "energy_above_hull_meV_per_atom": 54}, "notes_on_the_results": {"notes": ["Among measured and predicted phases the hull is of In2O3 (Ia-3) and Fe2O3 (R-3c), and lies 13 meV per atom below the end members in this structure, from which the mixing energy is taken.", "The cell's spins were started in the antiferromagnetic order that was found for Fe2O3. No other start was tried, so a lower state may exist, and a real alloy's spins may be disordered. The mixing energy is taken from each end member's own lowest state, which for In2O3 has no moments.", "The cell's net moment of 0.25 μB per atom doesn't count as a value, since it depends on how this one arrangement shares the atoms between the two directions of spin.", "The structure is the supercell's average, in Fe2O3's symmetry, and the atoms lie up to 0.18 Å from its sites. A learned potential took the relaxation's first steps, and DFT finished it."]}, "run_times": {"this_property": ["r²SCAN+U single point, 18 runs: from 4 s (10 atoms, 108 k-points, spin-polarised, light settings) to 15 s (10 atoms, 432 k-points, spin-polarised) on 4 vCPUs, summing to 2.4 min.", "r²SCAN+U relaxation (10 atoms, 108 k-points, spin-polarised, 5 steps): 8 s on 4 vCPUs (Intel Xeon 6975P-C).", "r²SCAN+U relaxation (10 atoms, 108 k-points, spin-polarised, 6 steps): 4 s on 16 vCPUs (AMD EPYC 9R45).", "r²SCAN+U single point with band energies, 3 runs (10 atoms, 432 k-points, spin-polarised): from 12 s (bands at 61 k-points) to 25 s (bands at 94 k-points) on 4 vCPUs, summing to 59 s.", "The learned potential PET-MAD, first guess at the structure, which DFT may not use (10 atoms): 13 s on 4 vCPUs (AMD EPYC).", "r²SCAN single point, 2 runs (10 atoms): 9 s (4×4×4 k-mesh, spin-polarised) and 10 s (7×7×7 k-mesh) on 4 vCPUs (Intel Xeon).", "r²SCAN relaxation (10 atoms, 4×4×4 k-mesh, 4 steps): 8 s on 4 vCPUs (Intel Xeon).", "r²SCAN single point with band energies, 3 runs (10 atoms, 7×7×7 k-mesh): from 11 s (bands at 19 k-points) to 15 s (bands at 61 k-points) on 4 vCPUs (Intel Xeon), summing to 38 s.", "The learned potential PET-OMat, relaxations of the shaken end members, with the choice of their supercell (60 atoms): 21 s on 4 vCPUs (AMD EPYC).", "icet and the learned potential PET-OMat, search for a special quasirandom structure, and its relaxation to start DFT from (60 atoms): 22 s on 4 vCPUs (AMD EPYC).", "r²SCAN+U relaxation (60 atoms, 3×3×3 k-mesh, spin-polarised, 5 steps): 2.1 min on 16 vCPUs (Intel Xeon).", "r²SCAN+U single point (60 atoms, 4×4×4 k-mesh, spin-polarised): 3.9 min on 16 vCPUs (Intel Xeon).", "r²SCAN+U single point with band energies, 2 runs (60 atoms, 4×4×4 k-mesh, spin-polarised): 2.5 min (bands at 14 k-points) and 6.1 min (bands at 69 k-points) on 16 vCPUs.", "HSE06 single point with band energies (60 atoms, 8 k-points, bands at 4 k-points, spin-polarised): 2.0 min on 32 vCPUs (AMD EPYC).", "Together these used 5.3 vCPU-hours.", "Its runs, timed or not, include those on its pure end members."]}}